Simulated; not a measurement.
{"property": "adsorption energy", "adsorbate": "HCl", "adsorbate_name": "hydrogen chloride", "adsorbate_formula": "HCl", "surface": "a free sheet of graphene", "series": ["Adsorption of the hydrides of Si, P, S and Cl on a free sheet of graphene, changing the element", "Adsorption of the hydrogen halides on a free sheet of graphene, changing the halogen", "Adsorption of chlorinating gases on a free sheet of graphene, changing the gas", "Adsorption of HCl on layered materials, changing the material"], "definition": "The energy of the slab with one adsorbate, less those of the relaxed clean slab and the free adsorbate, so that a negative one means binding. It has no zero-point, thermal or spin–orbit term.", "method": "Plane-wave PAW DFT, with a dipole correction and Gaussian smearing of 0.2 eV, extrapolated to none. r²SCAN+rVV10 relaxed the slabs at a cutoff of 570 eV with a shifted 3×3 mesh. rev-vdW-DF2 and RPBE-D3 are self-consistent single points on those structures, at 510 eV. D3 is the dftd3 library's, with zero damping for RPBE. The free adsorbate is in a box, at Γ with 0.01 eV of smearing. The DFT code's cutoffs are the middle of a smooth edge, and its single points have its search for lower electronic states. The slab's runs have no spin.", "slab": "The sheet has the bulk crystal's lattice, and one atom is held so that it can't drift. Its cell has 50 C, and one adsorbate on one side, which is 0.77 per nm².", "search": "The learned potential PET-MAD with D3 and another learned potential proposed poses from 208 starts and 24 further moves. DFT took a few steps in 10 trials, and went on to relax 4. The search was for the whole molecule, and didn't look for its reactions, whose products may lie much lower. Starts were put in contact, so a barrier may lie between the gas and a structure here.", "known_errors": "Against 9 measured energies of hydrocarbons, N₂ and CO on graphite or graphene, r²SCAN+rVV10 passed our check. It missed them by 0.01 eV on average (3% of their mean), and changes between like cases by 0.02 eV (7%). The other methods' errors in the energies were 6% in rev-vdW-DF2 and 6% in RPBE-D3. None of those adsorbates had Cl, so this case counts as unchecked. In 76 adsorptions of molecules on silicon and, less often, its oxide and nitride, mostly weak ones, the mean differences from our values corrected to CCSD(T) were 8% (0.05 eV) for r²SCAN+rVV10, 10% for rev-vdW-DF2, 12% for ωB97M-V, 15% for RPBE-D3 and 17% for HSE06-D3. In 70 random cases, two searches that were at least as thorough as this one differed by over 0.05 eV in five (by up to 1.2 eV, or about 50%), and in a sixth only one of them found a minimum with the molecule whole. So a lower structure is missed in a few per cent or more. In 25 cases, 1.3 to 2 times the area moved the energy by 0.02 eV on average (1%), and 0.19 at most. In 27 cases on nine crystalline faces, a slab half as thick again moved it by 0.01 eV on average (1%) and 0.08 at most, but on rutile TiO₂(110) the thickness moved it by up to 0.3 eV (12%).", "adsorption_energy_eV": {"r²SCAN+rVV10": -0.16, "rev-vdW-DF2": -0.15, "RPBE-D3": -0.18}, "agreement": "The 3 functionals agree on the sign. They span 0.03 eV, or 19% of r²SCAN+rVV10's value.", "in_r²SCAN+rVV10": {"geometry": {"about": "A bond here is a distance within 0.4 Å of the sum of two covalent radii, or 0.3 Å with H.", "binding": "No atom of it is within bonding distance of the surface, and it has no ordinary hydrogen bond.", "pair_that_comes_nearest_to_a_bond_ang": {"adsorbate H to surface C": 2.43}, "height_of_its_lowest_Cl_over_the_outermost_C_ang": 3.46, "its_most_changed_bonds_free_and_adsorbed_ang": {"Cl–H": [[1.278, 1.285]]}, "largest_move_in_the_slab_but_for_H_ang": {"C": 0.01}, "shortest_distance_to_its_periodic_images_ang": 11.76}, "parts_of_the_energy_eV": {"straining_the_slab": 0.0, "straining_the_adsorbate": 0.0, "joining_the_two_in_those_shapes": -0.16}, "rVV10's_term_within_the_whole_eV": -0.08, "bader_charges_e": {"net_on_the_adsorbate's_atoms": -0.02}, "dipole_of_the_free_adsorbate_debye": 1.12, "work_function_clean_and_covered_eV": [4.27, 4.6], "vibrations": {"about": "Harmonic and unscaled. The slab is fixed. Modes against the surface are rough, and those under 100 cm⁻¹ aren't listed.", "free_per_cm": [2974], "adsorbed_per_cm": [2879, 209], "change_of_zero_point_energy_on_adsorption_eV": 0.02}, "structure": {"about": "In Å, from the slab's nearest atom, with z along the outward normal.", "cell_ang": [[12.274, 0.0, 0.0], [-6.137, 10.629, 0.0], [0.0, 0.0, 17.0]], "adsorbate": ["Cl 1.08 -0.69 3.46", "H 0.56 -0.33 2.34"], "nearest_atoms_of_the_slab": ["C 0.00 0.00 0.00", "C 0.00 -1.42 0.00", "C 1.23 0.71 0.00", "C 1.23 -2.13 0.00", "C 2.46 0.00 0.00", "C -1.23 0.71 0.01", "C 2.46 -1.42 0.00", "C -1.23 -2.13 0.00", "C 1.23 2.13 0.01", "C -2.45 0.00 0.01", "C -1.23 2.13 0.01"]}}, "orbital_levels_from_the_vacuum_eV": {"about": "An empty level within 1.2 eV of the vacuum is left out.", "r²SCAN+rVV10": {"free_adsorbate": {"highest_filled": -8.34}}}, "runs_below": "They are those on the slab with its adsorbate, and any that ran out of memory. The references' had like inputs, and are left out with their warnings. The first steps were stopped after six on purpose, which the DFT code can call a failure.", "run_times": ["relaxations with a learned potential, and not DFT (52 atoms): 7 s on one shared H100.", "search for poses with the learned potential PET-MAD-S 1.6.0 and D3 (52 atoms): 573 s on 16 vCPUs (AMD EPYC).", "r²SCAN+rVV10 first steps from several poses in the DFT code, 3 runs (52 atoms): 276 to 298 s each on 8 vCPUs (AMD EPYC).", "r²SCAN+rVV10 relaxation, 4 runs (52 atoms): 38 to 191 s each on 8 vCPUs (AMD EPYC).", "r²SCAN+rVV10 forces at displaced structures, for vibrations, in the DFT code (52 atoms): 491 s on 8 vCPUs (AMD EPYC).", "r²SCAN+rVV10 single point, 2 runs (52 atoms): 36 to 77 s each on 8 vCPUs (AMD EPYC).", "rev-vdW-DF2 and RPBE single points (52 atoms): 50 s on 8 vCPUs (Intel Xeon)."]}